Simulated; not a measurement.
{"formula": "Ti2O", "space_group": "P-3m1", "property": "thermal expansion", "method": {"name": "the quasi-harmonic approximation to first order (Grüneisen's relation), by finite displacements in r²SCAN", "program": "The DFT code for the forces and stresses, with our own scripts for the phonons and their sums", "known_error": "In our test of r²SCAN on 24 metals, mostly elements, the mean coefficient near 300 K was typically 10% from the measured one, and nine in ten were within 27%, while along an axis r²SCAN and PBEsol differed by up to 7 × 10⁻⁶/K in seven metals, and by 17 in a layered one."}, "notes": ["The phonons are frozen waves at 3 special wavevectors, in supercells of up to 12 atoms, with the crystal pulled and pushed by up to 0.8%.", "The modes and the stiffness are kept as at 0 K, so above 300 K a real crystal's coefficient usually rises further than these do.", "The full quasi-harmonic approximation, which lets the crystal soften as it swells and here, as a simplification, takes each frequency as a straight line in the strain, is no surer than the first order.", "In our test, a finer set of wavevectors typically moved the Grüneisen parameter of a group of modes by under 0.1, but by up to 0.4, and its mean frequency by up to 6%.", "The listed modes are at the volume of 0 K, and their Grüneisen parameters are for pressure from all sides. A single mode's is less sure than a group's, above all at a low frequency.", "In a metal the axes are much less sure than their mean.", "Left out are defects, melting and other changes of phase, and any anharmonicity beyond the modes' shift with strain.", "A mean coefficient is over the directions, and at one temperature unless a range is named. The bulk moduli are Reuss's bound. Those at 0 and 300 K are the static lattice's at those temperatures' volumes, so they have only the softening that comes from swelling. The modes are grouped by frequency, and their Grüneisen parameters are weighted by heat capacity. Those, the thermal pressures and any compliances are at the volume of 0 K with zero-point motion, and the mean coefficient is the thermal pressure over three times the modulus there.", "Wavevectors q are in the reciprocal axes of the conventional cell.", "The remaining notes are on the crystal's structure and ground state.", "A real form can lie above another if it is made at high pressure or temperature. DFT can also misrank two forms, as r²SCAN puts rutile above anatase, and hcp Co above bcc."], "caution": "The crystal's structure or ground state is in some doubt; see the notes after the results.", "structure": {"cell": {"a": 2.952, "c": 4.813}, "sites": [["Ti", "2d", "1/3", "2/3", 0.2688], ["O", "1a", 0, 0, 0]], "relaxed_in": "r²SCAN", "starting_structure": "a calculated one from the Materials Project"}, "values": {"mean_linear_expansion_at_300_K_1e-6_per_K": 7.7, "expansion_by_axis_at_300_K_1e-6_per_K": {"a": 7.5, "b": 7.5, "c": 8.2}, "thermal_pressure_by_axis_at_300_K_MPa_per_K": {"a": 4.3, "b": 4.3, "c": 4.8}, "compliances_at_0_K_per_TPa": {"S11 + S12": 2.64, "S13": -0.83, "S33": 3.24}, "mean_linear_expansion_by_temperature_1e-6_per_K": {"100 K": 2.5, "200 K": 6.1, "300 K": 7.7, "400 K": 8.4, "500 K": 8.8, "700 K": 9.2, "1000 K": 9.5, "1300 K": 9.7}, "mean_linear_expansion_from_300_to_1000_K_1e-6_per_K": 9.0, "fully_quasi_harmonic_expansion_at_300_K_1e-6_per_K": 8.0, "electrons_part_of_expansion_1e-6_per_K": 0.1, "mean_gruneisen_parameter_at_300_K": 1.57, "mean_frequency_by_third_of_the_modes_cm-1": {"lowest": 201, "middle": 288, "highest": 433}, "gruneisen_parameter_by_third_of_the_modes": {"lowest": 1.3, "middle": 1.6, "highest": 2.0}, "part_of_mean_expansion_by_third_of_the_modes_1e-6_per_K": {"lowest": 2.3, "middle": 2.6, "highest": 2.8}, "thermal_pressure_at_300_K_MPa_per_K": 4.5, "zero_point_swelling_percent_of_volume": 0.66, "volume_at_300_K_Å3_per_atom": 12.23, "density_at_300_K_g_per_cm3": 5.06, "static_bulk_modulus_GPa": 197, "bulk_modulus_at_0_K_GPa": 192, "bulk_modulus_at_300_K_GPa": 190, "heat_capacity_at_constant_pressure_at_300_K_J_per_K_mol_atoms": 21.1, "specific_heat_at_300_K_J_per_g_K": 0.567, "electrons_part_of_heat_capacity_J_per_K_mol_atoms": 0.2, "calculated_wavevectors": [{"at": "q = (1/4, 0, 1/4)", "percent_of_zone": 25.0, "modes_as_cm-1_and_gruneisen_parameter": [[171, 2.06], [173, 1.4], [198, 1.0], [249, 1.48], [259, 1.48], [277, 1.52], [401, 2.01], [424, 2.08], [462, 1.9]]}, {"at": "q = (0, 1/4, 1/4)", "percent_of_zone": 25.0, "modes_as_cm-1_and_gruneisen_parameter": [[147, 0.7], [154, 0.6], [214, 1.91], [239, 1.15], [266, 1.93], [289, 1.74], [409, 1.98], [427, 2.03], [457, 1.91]]}, {"at": "q = (1/4, 1/4, 1/4)", "percent_of_zone": 50.0, "modes_as_cm-1_and_gruneisen_parameter": [[206, 1.04], [228, 1.39], [258, 1.4], [277, 1.61], [307, 1.42], [341, 1.55], [417, 2.05], [439, 1.93], [450, 1.96]]}]}, "measured": ["Measured: density 5 g/cm³ (hexagonal, X-ray density)."], "ground_state": {"method": "r²SCAN", "program": "dft", "energy_above_hull_meV_per_atom": 6, "magnetic_order": "none"}, "notes_on_the_results": {"notes": ["The wavevectors were chosen by the learned potentials PET-OMAD and PET-MAD, which give 9.3 and 8.6 × 10⁻⁶/K for the mean coefficient, on structures that the potentials relaxed and DFT didn't. In our tests such a set typically missed a denser one's mean coefficient by 1%, and one time in ten by 4%, and an axis by three times as much.", "No mode at these wavevectors has a negative Grüneisen parameter.", "In DFT the crystal has no imaginary mode at the wavevectors that were calculated for these numbers, near the volume that zero-point motion gives it. The electrons are smeared by 0.25 eV, which can hide an instability that comes from states near the Fermi level. The crystal is stable throughout the zone in the learned potentials PET-OMAD, PET-MAD and PET-OMat, on structures that the potentials relaxed and DFT didn't.", "A separate calculation of its harmonic spectrum, by frozen waves, found no imaginary mode at its own wavevectors.", "The remaining notes are on the crystal's structure and ground state.", "The crystal lies 6 meV per atom above another structure of this formula, one built by analogy with a form of Ti₆O₂N, in space group Pnnm."]}, "run_times": {"this_property": ["The learned potential PET-OMAD, relaxation, and quasi-harmonic phonons in supercells (3-atom unit cell): 45 s on 4 vCPUs (AMD EPYC).", "The learned potential PET-MAD, relaxation, and quasi-harmonic phonons in supercells (3-atom unit cell): 58 s on 4 vCPUs (AMD EPYC).", "The learned potential PET-OMat, relaxation, and quasi-harmonic phonons in supercells (3-atom unit cell): 43 s on 4 vCPUs (AMD EPYC).", "r²SCAN single point, 12 runs (3 atoms, 4,332 k-points): 11 to 13 s each on 4 vCPUs (AMD EPYC), summing to 2.4 min.", "r²SCAN single point, 44 runs (12 atoms): from 11 s (198 k-points) to 20 s (210 k-points) on 16 vCPUs (AMD EPYC), summing to 9.6 min.", "Together these used 2.9 vCPU-hours."]}}